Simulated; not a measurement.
{"formula": "Ca3Ge(SO4)2(OH)6·3H2O", "space_group": "P6_3/mmc", "property": "electronic permittivity and Born charges", "method": {"name": "HSE06 perturbation theory, with the ions held, on the structure from r²SCAN", "program": "dft", "known_error": "In our tests of HSE06 on 19 crystals without moments, the electronic permittivity was typically 2% from the measured one, and at worst 35% too low, but no tested crystal was molecular or hydrogen-bonded."}, "notes": ["The indices and the reflectance, at normal incidence, hold well below the gap and above the vibrations, and the polarisability is by Clausius and Mossotti's relation. A single permittivity is a mean over directions, and the single index and the reflectance follow from the mean electronic permittivity. The principal indices are listed lowest first, and the birefringence is their spread.", "Tensors have x along a and y in the plane of a and b, and a Born tensor is that of the atom at its site's listed position, with a row for each direction of the field. An element's sites are numbered in the structure's order.", "The structure's stability wasn't tested in HSE06.", "The remaining notes are on the crystal's structure and ground state.", "The gap in r²SCAN is typically 20 to 30% too narrow, by our tests."], "values": {"electronic_permittivity": 2.47, "refractive_index": 1.57, "principal_refractive_indices": [1.564, 1.564, 1.584], "birefringence": 0.02, "reflectance_below_the_gap": 0.049, "electronic_polarisability_Å3_per_formula_unit": 26.5, "electronic_permittivity_tensor": [[2.45, 0, 0], [0, 2.45, 0], [0, 0, 2.51]], "born_charges_e": [{"site": "Ca", "mean": 2.43, "tensor": [[2.07, 0, 0], [0, 2.48, 0], [0, 0, 2.73]]}, {"site": "Ge", "mean": 3.63, "tensor": [[3.64, 0, 0], [0, 3.64, 0], [0, 0, 3.61]]}, {"site": "H1", "mean": 0.53, "tensor": [[0.34, 0, 0], [0, 0.79, -0.4], [0, -0.2, 0.47]]}, {"site": "H2", "mean": 0.56, "tensor": [[0.38, 0, 0], [0, 0.7, 0.28], [0, 0.33, 0.61]]}, {"site": "S", "mean": 3.68, "tensor": [[3.77, 0, 0], [0, 3.77, 0], [0, 0, 3.51]]}, {"site": "O1", "mean": -1.57, "tensor": [[-1.21, 0, 0], [0, -1.21, 0], [0, 0, -2.29]]}, {"site": "O2", "mean": -1.07, "tensor": [[-1.08, 0, 0], [0, -1.03, 0], [0, 0, -1.1]]}, {"site": "O3", "mean": -1.5, "tensor": [[-1.34, 0, 0], [0, -1.64, -0.12], [0, -0.15, -1.53]]}, {"site": "O4", "mean": -1.58, "tensor": [[-0.93, 0, 0], [0, -2.43, 0.4], [0, 0.45, -1.38]]}]}, "measured": ["Measured on Ca3Ge(SO4)2(OH)6(H2O)3 (schaurteite): refractive index 1.569 (at 589 nm)."], "structure": {"cell": {"a": 8.486, "c": 10.824}, "sites": [["Ca", "6h", 0.1517, 0.3034, 0.25], ["Ge", "2a", 0, 0, 0], ["H", "12k", 0.156, 0.312, 0.5598], ["H", "12k", 0.4492, 0.8984, 0.6809], ["S", "4f", "1/3", "2/3", 0.0254], ["O", "4f", "1/3", "2/3", 0.6118], ["O", "6h", 0.508, 0.016, 0.25], ["O", "12k", 0.101, 0.202, 0.6099], ["O", "12k", 0.2382, 0.4764, 0.0685]], "relaxed_in": "r²SCAN", "starting_structure": "a measured one from the Crystallography Open Database"}, "ground_state": {"method": "r²SCAN", "program": "dft", "energy_above_hull_meV_per_atom": 0, "magnetic_order": "none"}, "run_times": {"this_property": ["HSE06 single point (70 atoms, 2×2×2 k-mesh): 35 s on 16 vCPUs (Intel Xeon).", "HSE06 DFPT permittivity and Born charges with their ground state (70 atoms, 2×2×2 k-mesh, further k-points of its own for the field's response): 2.9 min on 32 vCPUs (Intel Xeon).", "Together these used 1.7 vCPU-hours."]}}